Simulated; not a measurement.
{"formula": "Cs2CdBr2F2", "space_group": "I4/mmm", "property": "orbital make-up of the electronic states", "method": {"name": "r²SCAN+rVV10, with Löwdin's projections of the states", "program": "our DFT code", "known_error": "In our tests on 61 crystals, our DFT code and VASP agreed within 0.05 eV on a centre and 1 point on a share nine times in ten, but another choice of orbitals often changes a share by 10 to 60% of itself, and typically moves a centre by 0.1 eV, or by 0.3 for an early metal's d and 0.7 for a metal's p."}, "notes": ["Our DFT code projects the states on free atoms' orbitals, made orthogonal by Löwdin's method, and our own script averages over energy, so counts and shares are approximate.", "A shell's centre is the mean energy of the middle 80% of its filled states, over all its element's atoms, and its marks are the means around their 10% and 90% points. Its count includes its share of the bonds, so a formally empty shell has one too.", "What a shell has below the lowest energy that is counted, as in the 2s bands of N, O and F, is left out, so its count can be short.", "In our tests against measurement (in arXiv:1505.05245 and arXiv:2007.11150), r²SCAN put the d states of Zn and Cd 1.6 to 3.2 eV too high.", "Energies are from the valence-band top, and states are counted down to −12 eV, or −17 for Cs 5p and Cd 4d. A shell may have gaps between its marks, so its centre is a mean and needn't be a level. Weight in a distant band can pull a mark far out, and the centre too.", "The shares of the highest filled and the lowest empty state are means over any states that are degenerate with them. Those within 0.3 eV can differ, since a flatter band nearby can outweigh that state.", "The empty d shell of Cs isn't projected on, so the other atoms' shares take in part of that weight.", "These states are calculated without spin–orbit coupling, which would split Br 4p and Cs 5p.", "The remaining notes are on the crystal's structure and ground state.", "The gap of a halide in r²SCAN+rVV10 is typically 25 to 35% too narrow, by our tests."], "caution": "Some of these results are doubtful; see the notes after them.", "structure": {"cell": {"a": 4.827, "c": 16.473}, "sites": [["Cs", "4e", 0, 0, 0.3817], ["Cd", "2a", 0, 0, 0], ["Br", "4e", 0, 0, 0.1612], ["F", "4c", 0, 0.5, 0]], "relaxed_in": "r²SCAN+rVV10", "starting_structure": "a calculated one, made by putting other elements into a structure from the Materials Project or the Crystallography Open Database and relaxing it with the learned potential PET-OMat"}, "values": {"filled_shells": {"Cs 5p": {"electrons_per_atom": 6.0, "centre_eV": -5.7, "lower_mark_eV": -6.2, "upper_mark_eV": -4.7}, "Cd 4d": {"electrons_per_atom": 10.0, "centre_eV": -6.36, "lower_mark_eV": -6.6, "upper_mark_eV": -5.5}, "Br 4p": {"electrons_per_atom": 5.7, "centre_eV": -0.58, "lower_mark_eV": -2.2, "upper_mark_eV": -0.2}, "F 2p": {"electrons_per_atom": 5.8, "centre_eV": -1.94, "lower_mark_eV": -3.6, "upper_mark_eV": -1.2}}, "shares_within_0.3_eV_of_the_valence_band_top_percent": {"Br 4p": 89, "F 2p": 5, "Cd 4d": 1, "the rest": 5}, "shares_within_0.3_eV_of_the_conduction_band_bottom_percent": {"Br 4p": 15, "F 2p": 1, "the rest": 83}, "shares_of_the_highest_filled_state_percent": {"Br 4p": 93, "the rest": 6}, "shares_of_the_lowest_empty_state_percent": {"Br 4p": 14, "the rest": 85}}, "ground_state": {"method": "r²SCAN+rVV10", "program": "our DFT code", "energy_above_hull_meV_per_atom": 36, "magnetic_order": "none"}, "notes_on_the_results": {"notes": ["The highest energy at which Cs 5p holds most of the states is −5.39 eV, and the next band begins 1.40 eV above that.", "The rest of the states lies in shells that aren't named, such as most elements' outer s, or in no orbital, as between the atoms. At the conduction-band bottom it is so large that the named shells are a poor description. Most metals' empty p shells aren't projected on, so their neighbours' counts and shares take in part of that weight."]}, "run_times": {"this_property": ["Our DFT code, r²SCAN+rVV10 single point with density of states (7 atoms, 6×6×6 k-mesh, 12×12×12 k-mesh for the density of states): 11 s on 16 vCPUs (Intel Xeon)."]}}